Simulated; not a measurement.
{"formula": "Y6RhBi2", "space_group": "P-62m", "property": "relaxed structure and formation energy", "method": {"name": "r²SCAN+rVV10", "program": "our DFT code", "known_error": "On compounds with a large volume per atom in our tests, it missed measured formation enthalpies by 0.06 eV per atom and volumes by 1.7% on average. Its competing phases and elements may have used any of our builds. Put on one zero, their energies agreed within 0.13 meV per atom in nine of ten, but about one magnetic run in fifty ended in another state."}, "notes": ["A learned potential took the relaxation's first steps, and DFT finished it. No distortion of lower symmetry was looked for, except any that an order of spins or orbitals brings, so the crystal may be unstable against one.", "The values with spin–orbit coupling rest on a further run, with no atom moved and the spins started along c. All the others leave it out. In our tests on six compounds, our DFT code and VASP differed by 0.01 eV per atom on average in the coupling's effect on the formation energy.", "The hull is built from a list of measured and predicted phases of these elements, in the same method. Most of those were relaxed by a learned potential and then loosely by DFT, which in a few left the potential's cell as it was.", "In our tests the cohesive energies of 22 transition metals missed by 0.4 eV per atom on average, and a compound carries its elements' errors in proportion.", "Without spin–orbit coupling, which lowers free atoms of Tl, Pb, Bi and Po, the cohesive energy is too high.", "The states at the Fermi level are averaged over about 0.1 eV.", "A label such as Y1 counts that element's sites, in the structure's order.", "The formation energy is relative to hcp Y (ferromagnetic in r²SCAN+rVV10, unlike the real metal; the moments lower that metal by about 40 meV per Y atom), fcc Rh and rhombohedral Bi.", "Our list of phases has no other structure of this formula, so none was compared.", "r²SCAN+rVV10 can give a metal moments that are too large, or that the real one lacks, and can choose the wrong order."], "values": {"formation_energy_eV_per_atom": -0.756, "energy_above_hull_meV_per_atom": 6, "cohesive_energy_eV_per_atom": 4.86, "band_gap_eV": 0.0, "states_at_fermi_level_per_eV_per_atom": 0.51, "unenhanced_sommerfeld_coefficient_mJ_per_K2_per_mol_of_atoms": 1.2, "density_g_per_cm3": 6.96, "volume_Å3_per_atom": 27.95, "magnetic_order": "ferromagnetic", "kind_of_order_is_decided_in_this_method": true, "net_moment_μB_per_formula_unit": 3.46, "formation_energy_with_spin_orbit_eV_per_atom": -0.738, "band_gap_with_spin_orbit_eV": 0.0, "states_at_fermi_level_with_spin_orbit_per_eV_per_atom": 0.53, "dimensions_of_bonding": 3, "is_polar": false, "nearest_neighbours_Å": {"Y–Rh": 2.88, "Y–Bi": 3.26}, "neighbours": {"Y1": "4 Bi at 3.29 Å, 1 Rh at 3.34 Å and 6 Y (4 at 3.57 and 2 at 3.67 Å)", "Y2": "2 Rh at 2.88 Å (92° apart), 2 Bi at 3.26 Å and 8 Y (2 at 3.46, 4 at 3.57 and 2 at 3.67 Å)", "Rh": "9 Y (6 at 2.88 and 3 at 3.34 Å)", "Bi": "9 Y (3 at 3.26 and 6 at 3.29 Å)"}, "lowest_mixture_of_other_formulas": [{"formula": "Y5RhBi2", "space_group": "Pnma", "share_of_atoms": 0.889, "formation_energy_eV_per_atom": -0.857, "structure_is_by_analogy": true}, {"formula": "Y", "share_of_atoms": 0.111}], "energy_above_that_mixture_meV_per_atom": 6}, "structure": {"cell": {"a": 8.374, "c": 4.142}, "sites": [["Y", "3f", 0.3993, 0, 0], ["Y", "3g", 0.7617, 0, 0.5], ["Rh", "1a", 0, 0, 0], ["Bi", "2d", "1/3", "2/3", 0.5]], "relaxed_in": "r²SCAN+rVV10", "before_relaxation": {"source": "a calculated one, made by putting other elements into a structure from the Materials Project or the Crystallography Open Database and relaxing it with the learned potential PET-OMat", "space_group": "P-62m", "cell": {"a": 8.429, "c": 4.148}, "sites": [["Y", "3f", 0.3966, 0, 0], ["Y", "3g", 0.7629, 0, 0.5], ["Rh", "1a", 0, 0, 0], ["Bi", "2d", "1/3", "2/3", 0.5]]}}, "notes_on_the_results": {"notes": ["The relaxed crystal is itself among the listed phases, one built by analogy."]}, "run_times": {"relaxation_and_ground_state": ["The learned potential PET-MAD, first guess at the structure, which DFT may not use (9 atoms): 16 s on 4 vCPUs (AMD EPYC).", "Our DFT code, r²SCAN+rVV10 single point, 7 runs (9 atoms): from 13 s (250 k-points, light settings) to 45 s (250 k-points, spin-polarised, light settings) on 4 vCPUs (AMD EPYC), summing to 3.4 min.", "Our DFT code, r²SCAN+rVV10 single point, 3 runs (9 atoms, spin-polarised): from 15 s (432 k-points) to 22 s (250 k-points, light settings) on 16 vCPUs (AMD EPYC), summing to 55 s.", "Our DFT code, r²SCAN+rVV10 relaxation, 2 runs (9 atoms, 225 k-points, 5 steps): 10 s and 23 s (spin-polarised) on 16 vCPUs (AMD EPYC).", "Our DFT code, r²SCAN+rVV10 single point with band energies (9 atoms, 432 k-points, bands at 98 k-points, spin-polarised): 34 s on 16 vCPUs (AMD EPYC).", "Our DFT code, r²SCAN+rVV10 single point with density of states (9 atoms, 112 k-points, 896-point k-mesh for the density of states, spin-polarised): 18 s on 16 vCPUs (AMD EPYC).", "Our DFT code, r²SCAN+rVV10+SOC single point with density of states (9 atoms, 112 k-points, 896-point k-mesh for the density of states): 36 s on 16 vCPUs (AMD EPYC).", "Together these used 62 vCPU-minutes."]}}